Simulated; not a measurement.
{"formula": "Y6As5Se", "space_group": "C2/m", "property": "plasma frequency and Fermi velocity", "method": {"name": "r²SCAN", "program": "The DFT code and BoltzTraP2 26.3.1", "known_error": "In our tests on 28 metals, its plasma frequencies missed the measured ones by 13% in the median and were mostly too high, most of all in the magnets Fe and FeSn, at 1.7 and 2.6 times the measured."}, "notes": ["BoltzTraP2 interpolated the bands from 1550 irreducible k-points. The sums over the Fermi surface are at 300 K, without spin–orbit coupling. The plasma frequency is Drude's, unscreened. All electrons are taken to have one mean free path λ, which isn't calculated. Correlations that make electrons heavier are left out."], "values": {"plasma_frequency_eV": 3.34, "rms_fermi_velocity_1e5_m_per_s": 7.9, "resistivity_times_mean_free_path_1e-16_ohm_m2": 35.1, "lowest_plasma_frequency_eV": 3.28, "highest_plasma_frequency_eV": 3.41, "resistivity_times_mean_free_path_along_best_axis_1e-16_ohm_m2": 33.7, "resistivity_times_mean_free_path_along_worst_axis_1e-16_ohm_m2": 36.5}, "structure": {"cell": {"a": 7.124, "b": 12.329, "c": 7.12, "beta": 109.53}, "sites": [["Y", "4i", 0.2451, 0, 0.7537], ["Y", "8j", 0.2458, 0.1697, 0.2465], ["As", "2a", 0, 0, 0], ["As", "4g", 0, 0.3351, 0], ["As", "4h", 0, 0.1669, 0.5], ["Se", "2d", 0, 0.5, 0.5]], "relaxed_in": "r²SCAN", "starting_structure": "a calculated one from the Alexandria database"}, "ground_state": {"method": "r²SCAN", "program": "dft", "energy_above_hull_meV_per_atom": 0, "magnetic_order": "none"}, "notes_on_the_results": {"notes": ["The plasma frequency is 3.41 eV at 2° from the normal to the bc plane, 3.33 along b and 3.28 at 2° from c, with a root mean square of 3.34. On their own k-mesh, these sums have 0.17 states per eV and atom at the Fermi level.", "The resistivity times λ is 33.7 × 10⁻¹⁶ Ω m² at 2° from the normal to the bc plane, 35.3 along b and 36.5 at 2° from c, with a harmonic mean of 35.1."]}, "run_times": {"this_property": ["r²SCAN single point with band energies, 7 runs (12 atoms, 180 k-points): from 14 s (bands at 84 k-points) to 80 s (bands at 1,550 k-points) on 16 vCPUs (AMD EPYC), summing to 4.0 min.", "BoltzTraP2, band interpolation and Boltzmann transport, 4 runs (12 atoms, 3 bands): from 5 s (84 irreducible k-points) to 16 s (1,550 irreducible k-points) on 4 vCPUs (AMD EPYC), summing to 33 s.", "Together these used 66 vCPU-minutes."]}}